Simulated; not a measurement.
{"formula": "SmB3O6", "space_group": "C2/c", "property": "infrared spectrum", "method": {"name": "r²SCAN, from the harmonic vibrations at Γ and the Born charges", "program": "our DFT code", "known_error": "In our tests of r²SCAN on 200 measured infrared and Raman lines of 41 crystals, half of the frequencies were within 1.6% and nine in ten within 7%, soft ones worst, but no intensity was compared with a measurement; none of those tests used our PAW files with 4f in the core."}, "notes": ["By symmetry, the optical modes are 14Ag + 16Bg, seen in Raman spectra alone; and 13Au + 14Bu, seen in infrared spectra alone.", "Only a few kinds of bond are examined in naming a mode's motion, so it may also stretch others.", "The lines are at their harmonic, transverse frequencies. Stability away from Γ wasn't calculated. Intensities are areas, averaged over directions and for a mole of the formula as it's written. A relative one has the largest as 100, and is null where symmetry forbids the line. Brackets give the direction of the field that is absorbed. Only the main shares of the kinetic energy are given.", "The remaining notes are on the crystal's structure and ground state.", "A real form can lie above another if it is made at high pressure or temperature. DFT can also misrank two forms, as r²SCAN puts rutile above anatase, and hcp Co above bcc.", "Sm is calculated as trivalent, with its 4f electrons held in the core, so their moment and levels are left out. Its PAW file is pslibrary's, regenerated with an added f projector that was set by agreement with VASP.", "Sm's empty 4f level may really lie below the conduction band, and narrow the gap.", "The gap in r²SCAN is usually too narrow, unless a real 4f level lies inside it."], "caution": "The crystal's structure or ground state is in some doubt; see the notes after the results.", "values": {"infrared_active_lines": 27, "strongest_line_cm-1": 1424, "its_intensity_km_per_mol": 2400, "total_intensity_km_per_mol": 9965, "highest_polar_longitudinal_frequency_cm-1": 1577, "lines": [{"frequency_cm-1": 106, "symmetry": "Bg", "relative_intensity": null, "raman_active": true, "kinetic_energy": "Sm 74%, O 23%"}, {"frequency_cm-1": 108, "symmetry": "Ag", "relative_intensity": null, "raman_active": true, "kinetic_energy": "Sm 85%"}, {"frequency_cm-1": 142, "symmetry": "Bg", "relative_intensity": null, "raman_active": true, "kinetic_energy": "Sm 63%, O 31%"}, {"frequency_cm-1": 148, "symmetry": "Bg", "relative_intensity": null, "raman_active": true, "kinetic_energy": "O 73%, Sm 26%"}, {"frequency_cm-1": 152, "symmetry": "Bu (⊥ b)", "relative_intensity": 3, "raman_active": false, "kinetic_energy": "O 56%, Sm 32%"}, {"frequency_cm-1": 178, "symmetry": "Ag", "relative_intensity": null, "raman_active": true, "kinetic_energy": "O 87%"}, {"frequency_cm-1": 182, "symmetry": "Au (∥ b)", "relative_intensity": 5, "raman_active": false, "kinetic_energy": "O 65%, Sm 22%"}, {"frequency_cm-1": 183, "symmetry": "Bg", "relative_intensity": null, "raman_active": true, "kinetic_energy": "O 63%, Sm 28%"}, {"frequency_cm-1": 188, "symmetry": "Bu (⊥ b)", "relative_intensity": 11, "raman_active": false, "kinetic_energy": "Sm 45%, O 42%"}, {"frequency_cm-1": 204, "symmetry": "Au (∥ b)", "relative_intensity": 6, "raman_active": false, "kinetic_energy": "O 69%, Sm 22%"}, {"frequency_cm-1": 210, "symmetry": "Ag", "relative_intensity": null, "raman_active": true, "kinetic_energy": "O 89%"}, {"frequency_cm-1": 219, "symmetry": "Bg", "relative_intensity": null, "raman_active": true, "kinetic_energy": "O 88%"}, {"frequency_cm-1": 222, "symmetry": "Bu (⊥ b)", "relative_intensity": 4, "raman_active": false, "kinetic_energy": "O 84%"}, {"frequency_cm-1": 245, "symmetry": "Bu (⊥ b)", "relative_intensity": 4, "raman_active": false, "kinetic_energy": "O 91%"}, {"frequency_cm-1": 261, "symmetry": "Bg", "relative_intensity": null, "raman_active": true, "kinetic_energy": "O 81%"}, {"frequency_cm-1": 265, "symmetry": "Ag", "relative_intensity": null, "raman_active": true, "kinetic_energy": "O 85%"}, {"frequency_cm-1": 307, "symmetry": "Au (∥ b)", "relative_intensity": 0, "raman_active": false, "kinetic_energy": "O 99%"}, {"frequency_cm-1": 307, "symmetry": "Bu (⊥ b)", "relative_intensity": 1, "raman_active": false, "kinetic_energy": "O 92%"}, {"frequency_cm-1": 342, "symmetry": "Au (∥ b)", "relative_intensity": 0, "raman_active": false, "kinetic_energy": "O 87%"}, {"frequency_cm-1": 365, "symmetry": "Bg", "relative_intensity": null, "raman_active": true, "kinetic_energy": "O 88%"}, {"frequency_cm-1": 367, "symmetry": "Ag", "relative_intensity": null, "raman_active": true, "kinetic_energy": "O 80%, B 19%"}, {"frequency_cm-1": 374, "symmetry": "Au (∥ b)", "relative_intensity": 0, "raman_active": false, "kinetic_energy": "O 84%, B 16%"}, {"frequency_cm-1": 453, "symmetry": "Bg", "relative_intensity": null, "raman_active": true, "kinetic_energy": "O 62%, B 38%"}, {"frequency_cm-1": 497, "symmetry": "Bu (⊥ b)", "relative_intensity": 1, "raman_active": false, "kinetic_energy": "O 93%"}, {"frequency_cm-1": 521, "symmetry": "Bu (⊥ b)", "relative_intensity": 10, "raman_active": false, "kinetic_energy": "O 80%, B 20%"}, {"frequency_cm-1": 524, "symmetry": "Ag", "relative_intensity": null, "raman_active": true, "kinetic_energy": "O 64%, B 36%"}, {"frequency_cm-1": 532, "symmetry": "Ag", "relative_intensity": null, "raman_active": true, "kinetic_energy": "O 85%, B 15%"}, {"frequency_cm-1": 548, "symmetry": "Bg", "relative_intensity": null, "raman_active": true, "kinetic_energy": "O 80%, B 20%"}, {"frequency_cm-1": 552, "symmetry": "Ag", "relative_intensity": null, "raman_active": true, "kinetic_energy": "O 74%, B 26%"}, {"frequency_cm-1": 587, "symmetry": "Au (∥ b)", "relative_intensity": 2, "raman_active": false, "kinetic_energy": "O 76%, B 23%"}, {"frequency_cm-1": 614, "symmetry": "Bu (⊥ b)", "relative_intensity": 10, "raman_active": false, "kinetic_energy": "O 66%, B 34%"}, {"frequency_cm-1": 616, "symmetry": "Au (∥ b)", "relative_intensity": 0, "raman_active": false, "kinetic_energy": "O 94%"}, {"frequency_cm-1": 637, "symmetry": "Ag", "relative_intensity": null, "raman_active": true, "kinetic_energy": "O 73%, B 27%"}, {"frequency_cm-1": 669, "symmetry": "Bg", "relative_intensity": null, "raman_active": true, "kinetic_energy": "O 64%, B 36%"}, {"frequency_cm-1": 671, "symmetry": "Bu (⊥ b)", "relative_intensity": 8, "raman_active": false, "kinetic_energy": "B 73%, O 27%"}, {"frequency_cm-1": 755, "symmetry": "Ag", "relative_intensity": null, "raman_active": true, "kinetic_energy": "O 59%, B 41%"}, {"frequency_cm-1": 756, "symmetry": "Au (∥ b)", "relative_intensity": 0, "raman_active": false, "kinetic_energy": "B 56%, O 44%"}, {"frequency_cm-1": 768, "symmetry": "Bg", "relative_intensity": null, "raman_active": true, "kinetic_energy": "B 50%, O 50%"}, {"frequency_cm-1": 776, "symmetry": "Au (∥ b)", "relative_intensity": 5, "raman_active": false, "kinetic_energy": "O 65%, B 35%"}, {"frequency_cm-1": 813, "symmetry": "Au (∥ b)", "relative_intensity": 14, "raman_active": false, "kinetic_energy": "B 55%, O 45%"}, {"frequency_cm-1": 816, "symmetry": "Bg", "relative_intensity": null, "raman_active": true, "kinetic_energy": "B 60%, O 40%"}, {"frequency_cm-1": 881, "symmetry": "Bu (⊥ b)", "relative_intensity": 46, "raman_active": false, "kinetic_energy": "B 65%, O 35%", "motion": "stretches B–O"}, {"frequency_cm-1": 930, "symmetry": "Bg", "relative_intensity": null, "raman_active": true, "kinetic_energy": "B 51%, O 49%", "motion": "stretches B–O"}, {"frequency_cm-1": 931, "symmetry": "Ag", "relative_intensity": null, "raman_active": true, "kinetic_energy": "B 56%, O 44%", "motion": "stretches B–O"}, {"frequency_cm-1": 961, "symmetry": "Bu (⊥ b)", "relative_intensity": 39, "raman_active": false, "kinetic_energy": "O 61%, B 39%", "motion": "stretches B–O"}, {"frequency_cm-1": 1050, "symmetry": "Au (∥ b)", "relative_intensity": 42, "raman_active": false, "kinetic_energy": "O 65%, B 35%", "motion": "stretches B–O"}, {"frequency_cm-1": 1090, "symmetry": "Ag", "relative_intensity": null, "raman_active": true, "kinetic_energy": "O 95%", "motion": "stretches B–O"}, {"frequency_cm-1": 1105, "symmetry": "Bg", "relative_intensity": null, "raman_active": true, "kinetic_energy": "B 53%, O 47%", "motion": "stretches B–O"}, {"frequency_cm-1": 1107, "symmetry": "Bu (⊥ b)", "relative_intensity": 14, "raman_active": false, "kinetic_energy": "B 59%, O 41%", "motion": "stretches B–O"}, {"frequency_cm-1": 1166, "symmetry": "Bu (⊥ b)", "relative_intensity": 75, "raman_active": false, "kinetic_energy": "B 64%, O 36%", "motion": "stretches B–O"}, {"frequency_cm-1": 1191, "symmetry": "Ag", "relative_intensity": null, "raman_active": true, "kinetic_energy": "B 79%, O 21%", "motion": "stretches B–O"}, {"frequency_cm-1": 1212, "symmetry": "Bg", "relative_intensity": null, "raman_active": true, "kinetic_energy": "B 65%, O 35%", "motion": "stretches B–O"}, {"frequency_cm-1": 1296, "symmetry": "Au (∥ b)", "relative_intensity": 0, "raman_active": false, "kinetic_energy": "B 56%, O 44%", "motion": "stretches B–O"}, {"frequency_cm-1": 1405, "symmetry": "Bu (⊥ b)", "relative_intensity": 11, "raman_active": false, "kinetic_energy": "B 72%, O 28%", "motion": "stretches B–O"}, {"frequency_cm-1": 1424, "symmetry": "Au (∥ b)", "relative_intensity": 100, "raman_active": false, "kinetic_energy": "B 70%, O 30%", "motion": "stretches B–O"}, {"frequency_cm-1": 1434, "symmetry": "Ag", "relative_intensity": null, "raman_active": true, "kinetic_energy": "B 68%, O 32%", "motion": "stretches B–O"}, {"frequency_cm-1": 1445, "symmetry": "Bg", "relative_intensity": null, "raman_active": true, "kinetic_energy": "B 71%, O 28%", "motion": "stretches B–O"}]}, "structure": {"cell": {"a": 9.711, "b": 8.047, "c": 6.284, "beta": 126.3}, "sites": [["Sm", "4e", 0, 0.1995, 0.25], ["B", "4e", 0, 0.7796, 0.25], ["B", "8f", 0.2251, 0.4347, 0.0864], ["O", "8f", 0.1051, 0.1104, 0.7092], ["O", "8f", 0.1018, 0.3127, 0.9945], ["O", "8f", 0.2003, 0.4092, 0.503]], "relaxed_in": "r²SCAN", "starting_structure": "a measured one from the Crystallography Open Database"}, "ground_state": {"method": "r²SCAN", "program": "our DFT code", "energy_above_hull_meV_per_atom": 17, "magnetic_order_without_4f_moments": "none"}, "notes_on_the_results": {"notes": ["The Born charges, as means over directions and each element's atoms, are 3.99 for Sm, 2.42 for B and −1.88 for O. A line's dipole needn't follow from the mean Born charges, since their principal values run from 1.00 to 3.22 for B and from −2.89 to −1.06 for O.", "The remaining notes are on the crystal's structure and ground state.", "The crystal lies 17 meV per atom above another structure of this formula, one from the Materials Project in space group Pnma."]}, "run_times": {"this_property": ["Our DFT code, r²SCAN DFPT Γ-point phonons, permittivity and Born charges with their ground state (20 atoms, 45 k-points): 4.6 min on 16 vCPUs (AMD EPYC)."]}}